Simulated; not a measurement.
{"formula": "Ni2HfSn", "space_group": "Fm-3m", "property": "relaxed structure and ground state", "method": {"name": "revPBE+D3", "program": "dft", "in_general": "The crystal is relaxed with density functional theory in a plane-wave PAW code, using revPBE+D3, with spin. That is revPBE, a GGA functional, with the D3(BJ) correction for dispersion forces. DFT starts from a learned potential's guess (PET-MAD or PET-OMat) where that lies near the starting structure, and from the starting structure too where the guess goes far. A few collinear magnetic orders are tried wherever a moment survives, and the relaxation keeps the starting symmetry unless such an order lowers it. All this is at 0 K, for perfectly ordered crystals, without zero-point energy, spin–orbit coupling or a Hubbard U."}, "values": {"volume_Å3_per_atom": 14.86, "density_g_per_cm3": 11.59, "formation_energy_eV_per_atom": -0.55, "band_gap_eV": 0.0, "magnetic_order": "none"}, "structure": {"cell": {"a": 6.194}, "sites": [["Ni", "8c", 0.25, 0.25, 0.25], ["Hf", "4a", 0, 0, 0], ["Sn", "4b", 0.5, 0.5, 0.5]], "relaxed_in": "revPBE+D3", "starting_structure": "a measured one from the Crystallography Open Database", "before_relaxation": {"space_group": "Fm-3m", "cell": {"a": 6.24}, "sites": [["Ni", "8c", 0.25, 0.25, 0.25], ["Hf", "4a", 0, 0, 0], ["Sn", "4b", 0.5, 0.5, 0.5]]}}, "measured": ["Measured at an unlisted temperature: a = 6.240 Å (Journal of Magnetism and Magnetic Materials 30, 374, 1983; COD 1523151). The relaxed volume is 2.2% smaller."], "notes_on_the_results": {"notes": ["Relaxed Ni₂HfSn: space group Fm-3m, 4 atoms in the primitive cell, 14.86 Å³ per atom, 11.59 g/cm³", "Neighbours: Ni has 4 Sn at 2.68 Å, 4 Hf at 2.68 Å and 6 Ni at 3.10 Å. Hf has 8 Ni at 2.68 Å and 6 Sn at 3.10 Å. Sn has 8 Ni at 2.68 Å and 6 Hf at 3.10 Å.", "Formation energy: −0.550 eV per atom, from ferromagnetic fcc Ni (space group Fm-3m), hcp Hf (space group P6_3/mmc) and white Sn (space group I4_1/amd; revPBE+D3 puts this form 96 meV per atom lower than grey Sn).", "Magnetism: no moments. No lower state came from starting with parallel spins.", "Band gap (revPBE+D3): none, so it is a metal. The density of states at the Fermi level, averaged over about 0.1 eV, is 0.49 per eV per atom."]}, "run_times": {"this_calculation": ["revPBE+D3 single point, 4 runs (4 atoms): from 3 s (5×5×5 k-mesh, spin-polarised) to 6 s (8×8×8 k-mesh, spin-polarised, light settings) on 4 vCPUs (Intel Xeon), summing to 18 s.", "revPBE+D3 relaxation, 2 runs (4 atoms): 5 s (9×9×9 k-mesh, 5 steps) and 10 s (15×15×15 k-mesh, 3 steps) on 4 vCPUs (Intel Xeon).", "revPBE+D3 single point with band energies (4 atoms, 9×9×9 k-mesh, bands at 132 k-points): 6 s on 4 vCPUs (Intel Xeon).", "s-dftd3, D3 dispersion energies at several volumes (4 atoms): 1 s on 4 vCPUs (AMD EPYC).", "Together these used 2.7 vCPU-minutes."]}}